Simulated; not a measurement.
{"formula": "Ni3TeO6", "space_group": "R3", "property": "relaxed structure and ground state", "method": {"name": "r²SCAN+rVV10", "program": "dft", "spin_orbit_shift_from": {"band gap": "r²SCAN+rVV10+SOC", "formation energy": "r²SCAN+rVV10+SOC"}, "in_general": "The crystal is relaxed with density functional theory in a plane-wave PAW code, using r²SCAN+rVV10, with spin. That is r²SCAN, a meta-GGA functional, with the nonlocal rVV10 term for dispersion forces. DFT starts from a learned potential's guess (PET-MAD or PET-OMat) where that lies near the starting structure, and from the starting structure too where the guess goes far. A few collinear magnetic orders are tried wherever a moment survives, and the relaxation keeps the starting symmetry unless such an order lowers it. All this is at 0 K, for perfectly ordered crystals, without zero-point energy, spin–orbit coupling or a Hubbard U."}, "values": {"volume_Å3_per_atom": 10.24, "density_g_per_cm3": 6.48, "formation_energy_eV_per_atom": -1.231, "cohesive_energy_eV_per_atom": 4.66, "band_gap_eV": 1.7, "least_direct_gap_eV": 1.76, "formation_energy_with_spin_orbit_eV_per_atom": -1.224, "band_gap_with_spin_orbit_eV": 1.68, "magnetic_order": "antiferromagnetic", "net_spin_moment_μB_per_formula_unit": 0.0, "largest_atomic_spin_moment_μB": 1.63}, "structure": {"cell": {"a": 5.088, "c": 13.703}, "sites": [["Ni", "3a", 0, 0, 0], ["Ni", "3a", 0, 0, 0.202], ["Ni", "3a", 0, 0, 0.4936], ["Te", "3a", 0, 0, 0.6944], ["O", "9b", 0.0307, 0.688, 0.7643], ["O", "9b", 0.0378, 0.369, 0.2686]], "relaxed_in": "r²SCAN+rVV10", "starting_structure": "a measured one from the Crystallography Open Database", "before_relaxation": {"space_group": "R3", "cell": {"a": 5.109, "c": 13.767}, "sites": [["Ni", "3a", 0, 0, 0], ["Ni", "3a", 0, 0, 0.2017], ["Ni", "3a", 0, 0, 0.4939], ["Te", "3a", 0, 0, 0.6958], ["O", "9b", 0.032, 0.6917, 0.7659], ["O", "9b", 0.04, 0.3702, 0.2718]]}}, "measured": ["Measured at 292 K: a = 5.109 Å and c = 13.767 Å (Becker and Berger, Acta Crystallographica E, 2006; COD 2211031). The relaxed volume is 1.3% smaller. In the measured cell, the relaxed fractional coordinates put every atom within 0.03 Å of its measured place."], "notes_on_the_results": {"notes": ["Relaxed Ni₃TeO₆: space group R3, 10 atoms in the primitive cell, 10.24 Å³ per atom, 6.48 g/cm³", "Neighbours: Ni1 has 6 O (3 at 2.01 and 3 at 2.08 Å) [NiO₆ octahedron, angles 82 to 102°]. Ni2 has 6 O (3 at 2.01 and 3 at 2.14 Å) [NiO₆ octahedron, angles 80 to 101°]. Ni3 has 6 O (3 at 2.02 and 3 at 2.12 Å) [NiO₆ octahedron, angles 76 to 103°]. Te has 6 O (3 at 1.93 and 3 at 1.97 Å) [TeO₆ octahedron, angles 83 to 97°]. O1 has 1 Te at 1.93 Å and 3 Ni (1 at 2.02, 1 at 2.08 and 1 at 2.14 Å). O2 has 1 Te at 1.97 Å and 3 Ni (2 at 2.01 and 1 at 2.12 Å). The shortest Ni–Ni distance is 2.77 Å.", "Formation energy: −1.231 eV per atom, from ferromagnetic fcc Ni (space group Fm-3m), trigonal Te (space group P3_121) and O₂ molecules.", "Magnetism: antiferromagnetic, with no net moment. Spins are parallel out to 2.99 Å, and opposed in all of the Ni1–Ni2 pairs at 3.45 Å and in none of the Ni1–Ni3 pairs at 3.67 Å. The spins form (001) layers 2.1 to 2.5 Å apart, two up and two down. The moments within atomic spheres, whose radii are about 0.4 of each atom's shortest bond and so grow with it, are Ni1 ±1.61, Ni2 ±1.63, Ni3 ±1.62, O1 ±0.12, O2 ±0.05 μB.", "This is the lowest state found from 17 collinear starts. On the structure relaxed from parallel spins, rougher runs with fewer k-points give the states these energies in meV per Ni, by the share of pairs that are opposed: this order (none of Ni1–Ni2 at 2.78 Å, none of Ni2–Ni3 at 3.00 Å, all of Ni1–Ni2 at 3.44 Å and all of Ni1–Ni3 at 3.77 Å), −17.0; all of Ni1–Ni2 at 2.78 Å, none of Ni2–Ni3 at 3.00 Å, all of Ni1–Ni2 at 3.44 Å and all of Ni1–Ni3 at 3.77 Å, −15.4; none of Ni1–Ni2 at 2.78 Å, 1/3 of Ni2–Ni3 at 3.00 Å, 1/3 of Ni1–Ni2 at 3.44 Å and 2/3 of Ni1–Ni3 at 3.77 Å, −12.0; parallel, 0. With each relaxed and with the full k-points, this state lies 18.0 meV per Ni below parallel spins. The list leaves out further states, from −10.4 up.", "Band gap (r²SCAN+rVV10): 1.70 eV, indirect. The least direct gap is 1.76 eV. That is in the zone of the magnetic cell, which is twice as large as the crystal's primitive cell and folds its bands.", "Band gap in r²SCAN+rVV10, with spin–orbit coupling: 1.68 eV, against 1.70 eV without it.", "Spin moments in μB with the coupling (and without it, on the same k-mesh), given without their signs, and started from the ground state's own along c: Ni 1.62 (1.62). Orbital moments aren't counted.", "In r²SCAN+rVV10 the coupling raises the formation energy by 0.007 eV per atom, to −1.224."]}, "run_times": {"this_calculation": ["r²SCAN+rVV10 single point, 11 runs: from 7 s (10 atoms, 4×4×4 k-mesh, light settings) to 15 s (10 atoms, 98 k-points, spin-polarised) on 4 vCPUs, summing to 1.9 min.", "r²SCAN+rVV10 single point, 12 runs (spin-polarised): from 5 s (20 atoms, 32 k-points, light settings) to 37 s (20 atoms, 256 k-points) on 16 vCPUs (AMD EPYC), summing to 2.2 min.", "r²SCAN+rVV10 relaxation, 3 runs (spin-polarised): from 6 s to 8 s (both of those: 10 atoms, 98 k-points, 6 steps) on 16 vCPUs (AMD EPYC), summing to 20 s.", "r²SCAN+rVV10 single point with band energies, 3 runs (20 atoms, 256 k-points, spin-polarised): from 12 s (bands at 15 k-points) to 44 s (bands at 46 k-points) on 16 vCPUs (AMD EPYC), summing to 69 s.", "r²SCAN+rVV10+SOC single point with band energies (20 atoms, 32 k-points, bands at 10 k-points): 49 s on 16 vCPUs (AMD EPYC).", "Together these used 80 vCPU-minutes."]}}